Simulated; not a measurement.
{"reaction": "SnH3(SMe) → SnH3 + SMe", "what": "Loss of SMe from trihydrido(methanethiolato)tin as a radical, in the gas", "ligands": {"SMe": "methanethiolato"}, "about": "Each species is calculated as one uncharged molecule in vacuum, in its lowest form found, whatever its form in a real solid, liquid or vapour. Molecules are chosen to fill series, and some have never been made.", "series": ["Loss of SMe from MH3(SMe) as a radical, in the gas", "Loss of X from SnH3X as a radical, in the gas", "Loss of SMe from Sn(SMe)Z3 as a radical, in the gas"], "method": {"program": "The DFT code, in Gaussian basis sets, with all electrons and scalar relativity (X2C).", "structures": "Shapes, conformers and spins were searched with the learned potential OrbMol-v2. The lowest few of each spin were then relaxed in PBE0-D3(BJ), which also gave the harmonic vibrations. That used x2c-TZVPPall on C and H, and the energies' basis on other atoms.", "energies": "Single points on those structures, each with a search for lower electronic states, in x2c-TZVPPall (quadruple zeta from K on) with added diffuse functions, and with no counterpoise correction. Open shells are unrestricted, and so is a singlet where that lowers it. Each species has the spin that is lowest in ωB97M-V, which is the main method. ωB97M(2) is a double hybrid.", "CCSD(T)": "On restricted Hartree–Fock orbitals, in x2c-TZVPPall, plus MP2's change on going to x2c-QZVPPall with added diffuse functions. Hf to Hg instead have cc-pwCVTZ-PP and cc-pwCVQZ-PP, with core potentials. The valence is correlated, with any shells just under it, and the rest is frozen. It isn't extrapolated to a complete basis.", "thermal_terms": "An ideal gas at 1 bar, of rigid rotors with PBE0-D3(BJ)'s unscaled harmonic vibrations. The entropy of modes under about 100 cm⁻¹ is damped by Grimme's formula. Only one conformer counts, so entropies and free energies of floppy molecules are rough. All the methods share these terms, and the spin–orbit shift.", "charges_and_bond_orders": "Intrinsic charges and spin populations come from the DFT code's own form of intrinsic atomic orbitals, and bond orders are Wiberg–Mayer indices in similar orbitals.", "spin_orbit_coupling": "Its shift is that of self-consistent two-component PBE0, in a triple-zeta basis with spin–orbit core potentials on heavy atoms. A light degenerate radical has its first-order lowering instead, and a free F, Cl or Br atom has its hydride's shift plus that lowering (an atom's from the DFT code's built-in PBE atom)."}, "check_against_measurements": "This reaction counts as unchecked, as the check had too few cases like it. On 36 measured main-group bond enthalpies (nearly all to H, halogens or alkyls, and none of them to Ga or In), ωB97M-V is off by a mean of 10 kJ/mol (3.1%), and passes the marks that were set beforehand.", "check_of_the_search": "Of 139 random reactions that were searched again, with 2.5 times the effort and other random starts, 0 of 263 species and 2 of 32 saddles came out over 4 kJ/mol lower. The largest fall in a barrier was 41 kJ/mol (13%). The reaction enthalpies moved by a mean of 0.1 kJ/mol (0.04%). That leaves out 1 whose repeat hadn't ended.", "products_less_reactants": {"enthalpy_at_298_K_kJ_per_mol": {"ωB97M-V": 281.3, "PBE0-D3(BJ)": 277.9, "r²SCAN-D4": 269.6, "ωB97M(2)": 285.9, "CCSD(T)": 282.4}, "agreement": "The 5 values agree on its sign. They span 16 kJ/mol, or 6% of ωB97M-V's.", "its_parts_kJ_per_mol": {"ωB97M-V electronic energy": 295.7, "spin–orbit shift": -2.4, "PBE0-D3(BJ) zero-point energy": -15.3, "heating to 298 K": 3.3}, "PBE0-D3(BJ)_entropy_at_298_K_J_per_mol_K": 148, "ωB97M-V_Gibbs_energy_at_1_bar_kJ_per_mol": {"298 K": 237, "500 K": 206, "700 K": 176}, "D3(BJ)_dispersion's_part_of_PBE0's_value_kJ_per_mol": 8.1}, "the_broken_bond_in_PBE0-D3(BJ)": {"ligand": "SMe", "distances_Å": {"Sn–S": 2.396}, "bond_order": 0.94, "relaxed_force_constant_N_per_m": 195, "ligand's_intrinsic_charge_e": -0.25, "ligand's_Bader_charge_e": -0.43, "electronic_energy_to_part_the_unrelaxed_fragments_kJ_per_mol": 293, "their_relaxation_afterwards_kJ_per_mol": {"the rest": 0, "the ligand": -1}}, "ceilings_on_the_rate": {"method": "A rough ceiling, as no path was searched: the equilibrium constant, times the rate at which the two products would rejoin if every collision of hard spheres 5 Å across did so, and at most kT/h. A barrier to rejoining, a change of spin or the need to line up makes the real rate lower, perhaps by powers of ten. It's the forward rate alone, in the high-pressure limit, so a small molecule at a reactor's pressure can be far slower, and a surface far faster. The rates aren't checked against measurements, and an error of 10 kJ/mol changes one 8-fold at 300 °C. The methods share their entropies, whose error can be tenfold too, and isn't in the spread.", "200 °C": {"log10_of_the_rate_per_s": {"ωB97M-V": -13.4, "PBE0-D3(BJ)": -13.1, "r²SCAN-D4": -12.1, "ωB97M(2)": -13.9, "CCSD(T)": -13.6}, "spread_across_methods_in_powers_of_ten": 1.8, "in_ωB97M-V": {"set_by": "the products' parting", "ΔH_kJ_per_mol": 280, "log10_of_the_prefactor_of_exp(−ΔH/RT)_per_s": 17.5}}, "300 °C": {"log10_of_the_rate_per_s": {"ωB97M-V": -8.0, "PBE0-D3(BJ)": -7.7, "r²SCAN-D4": -7.0, "ωB97M(2)": -8.4, "CCSD(T)": -8.1}, "spread_across_methods_in_powers_of_ten": 1.5, "in_ωB97M-V": {"set_by": "the products' parting", "ΔH_kJ_per_mol": 280, "log10_of_the_prefactor_of_exp(−ΔH/RT)_per_s": 17.5}}, "400 °C": {"log10_of_the_rate_per_s": {"ωB97M-V": -4.2, "PBE0-D3(BJ)": -4.0, "r²SCAN-D4": -3.3, "ωB97M(2)": -4.6, "CCSD(T)": -4.3}, "spread_across_methods_in_powers_of_ten": 1.3, "in_ωB97M-V": {"set_by": "the products' parting", "ΔH_kJ_per_mol": 279, "log10_of_the_prefactor_of_exp(−ΔH/RT)_per_s": 17.4}}}, "species": [{"species": "SnH3(SMe)", "name": "trihydrido(methanethiolato)tin", "formula": "CH6SSn", "spin": "singlet", "starts_relaxed": {"by the learned potential": 16, "by DFT, until clearly higher": 1}, "in_PBE0-D3(BJ)": {"bonds_to_the_centre": [{"ligand": "H", "count": 3, "distances_Å": {"Sn–H": 1.703}, "bond_order": 0.95, "relaxed_force_constant_N_per_m": 224, "ligand's_intrinsic_charge_e": -0.12}, {"ligand": "SMe", "count": 1, "distances_Å": {"Sn–S": 2.396}, "bond_order": 0.94, "relaxed_force_constant_N_per_m": 195, "ligand's_intrinsic_charge_e": -0.25}], "angles_degrees": {"H–Sn–H": [109, 112], "H–Sn–S": [107, 109]}, "centre's_charge_e": {"intrinsic": 0.67, "Bader": 1.45}, "dipole_moment_D": 1.47, "highest_filled_level_eV": -6.73, "orbital_gap_eV": 6.14, "zero_point_energy_kJ_per_mol": 154.8, "entropy_at_298_K_J_per_mol_K": 337, "strongest_harmonic_infrared_bands_[cm⁻¹,km/mol]": [[460, 54], [677, 226], [718, 66], [1928, 274], [1962, 136]], "atoms_Å": "Sn 0.000 0.000 0.000; H -0.658 -0.544 -1.474; H 1.707 0.099 -0.065; H -0.635 1.523 0.451; C 0.168 -0.847 3.116; S -0.610 -1.614 1.663; H 1.247 -0.769 2.997; H -0.042 -1.502 3.962; H -0.256 0.135 3.323"}}, {"species": "SnH3", "name": "tin trihydride", "formula": "H3Sn", "spin": "doublet", "⟨S²⟩_in_ωB97M-V": 0.751, "starts_relaxed": {"by the learned potential": 16, "by DFT, until clearly higher": 3}, "in_PBE0-D3(BJ)": {"bonds_to_the_centre": [{"ligand": "H", "count": 3, "distances_Å": {"Sn–H": 1.716}, "bond_order": 0.96, "relaxed_force_constant_N_per_m": 209, "ligand's_intrinsic_charge_e": -0.13}], "angles_degrees": {"H–Sn–H": [110]}, "centre's_charge_e": {"intrinsic": 0.38, "Bader": 1.01}, "centre's_intrinsic_spin_population": 0.93, "dipole_moment_D": 0.27, "highest_filled_level_eV": -6.13, "orbital_gap_eV": 3.09, "zero_point_energy_kJ_per_mol": 46.1, "entropy_at_298_K_J_per_mol_K": 240, "strongest_harmonic_infrared_bands_[cm⁻¹,km/mol]": [[632, 93], [697, 132], [1870, 29], [1907, 440]], "atoms_Å": "Sn 0.000 0.000 0.000; H 1.246 -0.914 -0.747; H 0.474 1.646 0.113; H -0.314 -0.622 1.568"}}, {"species": "SMe", "name": "methanethiyl radical", "formula": "CH3S", "smiles": "C[S]", "spin": "doublet", "⟨S²⟩_in_ωB97M-V": 0.753}], "run_times": ["search over shapes, conformers and spins, with the learned potential OrbMol-v2, 3 runs (4 to 9 atoms): 11 to 23 s each on 4 vCPUs (AMD EPYC, Intel Xeon).", "PBE0-D3(BJ) relaxations and vibrations, in the DFT code, 3 runs (4 to 9 atoms): 32 to 98 s each on 4 vCPUs (AMD EPYC).", "single points in four functionals, with PBE0's charges and bond orders, in the DFT code, 3 runs (4 to 9 atoms): 15 to 63 s each on 4 vCPUs (AMD EPYC).", "PBE0 single points without and with spin–orbit coupling, in the DFT code, 3 runs (4 to 9 atoms): 5 to 11 s each on 4 vCPUs (AMD EPYC).", "CCSD(T) in a triple-zeta basis, and MP2 in a quadruple-zeta one, in the DFT code (9 atoms): 32 s on 8 vCPUs (AMD EPYC).", "CCSD(T) in a triple-zeta basis, and MP2 in a quadruple-zeta one, in the DFT code, 2 runs (4 to 5 atoms): 10 to 15 s each on 4 vCPUs (AMD EPYC).", "PBE0-D3(BJ) single points of the two unrelaxed fragments, in the DFT code (4 atoms): 8 s on 4 vCPUs (AMD EPYC)."]}